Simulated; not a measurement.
{"series": "Core levels after adsorption of oxidants on α-cristobalite SiO₂(101) with 2.4 OSiMe₃ and 2.4 OH per nm²", "what_changes": "the oxidant", "about": "These values are gathered from the members' own records, and the series may have further members that aren't given here. A pair of members is compared in the methods that have both. The methods disagree on it if two put it in opposite orders, each by more than any stated margin, and it's otherwise too close to tell if one is within that margin. Signs are counted likewise. A percentage is null where the mean size is within the margin. Agreement between methods doesn't show that they're right.", "quantities": [{"quantity": "O 1s binding energy from the clean face's vacuum level, in eV", "methods_and_checks": ["Plane-wave PAW DFT in VASP 6.6.1, as the difference of total energies with and without a core hole, corrected on a surface for the hole's periodic images. Each functional takes the same structure, which r²SCAN+rVV10 in our DFT code relaxed, mostly from a learned potential's proposal. Each element's binding energies are tied to one measured line, so the functionals' agreement on their size shows little, and it's their changes between members that test them. The runs have a frozen core, and on our test molecules r²SCAN's 2p shifts of Al, Si, P and S were on average 6 to 7% larger than all-electron PySCF's, by up to 0.6 eV, and some metals' were off by as large a share or more. A small shift whose initial- and final-state parts nearly cancel can be off by a larger one. A member with unlike atoms of an element gives the sort that its note names. Unless the quantity names an element, that atom can be of another element from one member to the next, as the one that binds comes first. Outside metals each face has its own zero, its vacuum level, so a change of binding energy between faces includes that of their potentials, and spectra wouldn't show it as it stands. Members can differ in their site and coverage, and their own records have the known errors."], "members": [{"member": "H2O", "note": "1s of O in H2O (which has no bond to the surface), bonded to 2 H; its sort is unchecked against measurements", "r²SCAN": 537.71, "HSE06": 537.69, "PBEsol": 537.63}, {"member": "H2O2", "note": "1s of O in H2O2 (which has no bond to the surface), bonded to H and O; its own record has a doubt; its sort is unchecked against measurements. Its energy was slow to settle, probably as electrons drifted into a level that the hole pulls down, so every functional's value may include some or all of that transfer.", "HSE06": 538.54, "PBEsol": 538.41}]}, {"quantity": "shift of the named atom's line from the free molecule's, in eV", "methods_and_checks": ["Plane-wave PAW DFT in VASP 6.6.1, as the difference of total energies with and without a core hole, corrected on a surface for the hole's periodic images. Each functional takes the same structure, which r²SCAN+rVV10 in our DFT code relaxed, mostly from a learned potential's proposal. Each element's binding energies are tied to one measured line, so the functionals' agreement on their size shows little, and it's their changes between members that test them. The runs have a frozen core, and on our test molecules r²SCAN's 2p shifts of Al, Si, P and S were on average 6 to 7% larger than all-electron PySCF's, by up to 0.6 eV, and some metals' were off by as large a share or more. A small shift whose initial- and final-state parts nearly cancel can be off by a larger one. A member with unlike atoms of an element gives the sort that its note names. Unless the quantity names an element, that atom can be of another element from one member to the next, as the one that binds comes first. Outside metals each face has its own zero, its vacuum level, so a change of binding energy between faces includes that of their potentials, and spectra wouldn't show it as it stands. Members can differ in their site and coverage, and their own records have the known errors."], "members": [{"member": "H2O", "note": "1s of O in H2O (which has no bond to the surface), bonded to 2 H; counted from free H2O's O bonded to 2 H; its sort is unchecked against measurements", "r²SCAN": -2.19, "HSE06": -2.21, "PBEsol": -2.27}, {"member": "H2O2", "note": "1s of O in H2O2 (which has no bond to the surface), bonded to H and O; counted from free H2O2's O bonded to H and O; its own record has a doubt; its sort is unchecked against measurements. Its energy was slow to settle, probably as electrons drifted into a level that the hole pulls down, so every functional's value may include some or all of that transfer.", "r²SCAN": -2.46, "HSE06": -2.35, "PBEsol": -2.56}], "agreement": {"margin": 0.1, "all methods": {"on_each_member's_sign": {"agree": 2, "disagree": 0}, "on_each_pair's_order": {"agree": 1, "disagree": 0}}, "HSE06 against r²SCAN": {"on_each_member's_sign": {"agree": 2, "disagree": 0}, "on_each_pair's_order": {"agree": 1, "disagree": 0}, "mean_difference": 0.045, "mean_absolute_difference_as_percent_of_the_mean_size": 2.8, "mean_absolute_difference_in_changes_between_members_as_percent_of_their_mean_size": 48.1}, "PBEsol against r²SCAN": {"on_each_member's_sign": {"agree": 2, "disagree": 0}, "on_each_pair's_order": {"agree": 1, "disagree": 0}, "mean_difference": -0.09, "mean_absolute_difference_as_percent_of_the_mean_size": 3.9, "mean_absolute_difference_in_changes_between_members_as_percent_of_their_mean_size": 7.4}}}]}